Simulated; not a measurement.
{"formula": "TaNbRhPt", "space_group": "Pmmm", "property": "plasma frequency and Fermi velocity", "method": {"name": "r²SCAN", "program": "The DFT code and BoltzTraP2 26.3.1", "known_error": "In our tests on 28 metals, its plasma frequencies missed the measured ones by 13% in the median and were mostly too high, most of all in the magnets Fe and FeSn, at 1.7 and 2.6 times the measured."}, "notes": ["BoltzTraP2 interpolated the bands from 510 irreducible k-points. The sums over the Fermi surface are at 300 K, without spin–orbit coupling. The plasma frequency is Drude's, unscreened. All electrons are taken to have one mean free path λ, which isn't calculated. Correlations that make electrons heavier are left out."], "values": {"plasma_frequency_eV": 6.87, "rms_fermi_velocity_1e5_m_per_s": 6.62, "resistivity_times_mean_free_path_1e-16_ohm_m2": 7.32, "lowest_plasma_frequency_eV": 6.68, "highest_plasma_frequency_eV": 7.1, "resistivity_times_mean_free_path_along_best_axis_1e-16_ohm_m2": 7.13, "resistivity_times_mean_free_path_along_worst_axis_1e-16_ohm_m2": 7.64}, "structure": {"cell": {"a": 3.981, "b": 3.998, "c": 3.987}, "sites": [["Ta", "1a", 0, 0, 0], ["Nb", "1f", 0.5, 0.5, 0], ["Rh", "1g", 0, 0.5, 0.5], ["Pt", "1d", 0.5, 0, 0.5]], "relaxed_in": "r²SCAN", "starting_structure": "a calculated one from the Alexandria database"}, "ground_state": {"method": "r²SCAN", "program": "dft", "energy_above_hull_meV_per_atom": 2, "magnetic_order": "none"}, "notes_on_the_results": {"notes": ["The plasma frequency is 7.10 eV along c, 6.82 along a and 6.68 along b, with a root mean square of 6.87. On their own k-mesh, these sums have 0.65 states per eV and atom at the Fermi level.", "The resistivity times λ is 7.13 × 10⁻¹⁶ Ω m² along c, 7.21 along a and 7.64 along b, with a harmonic mean of 7.32."]}, "run_times": {"this_property": ["r²SCAN single point with band energies, 3 runs (4 atoms, 686 k-points): from 12 s (bands at 189 k-points) to 17 s (bands at 320 k-points) on 4 vCPUs (AMD EPYC), summing to 43 s.", "BoltzTraP2, band interpolation and Boltzmann transport, 2 runs (4 atoms, 5 bands): 11 s (510 irreducible k-points) and 13 s (189 irreducible k-points) on 4 vCPUs (Intel Xeon).", "Together these used 4.5 vCPU-minutes."]}}